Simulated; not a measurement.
{"formula": "ZrAs", "space_group": "Fm-3m", "property": "surface energy and work function", "of": {"face": "(1 1 0)", "termination": "ZrAs, with ZrAs at 1.93 Å beneath it as cut"}, "method": {"name": "r²SCAN on a slab", "program": "dft", "known_error": "In our r²SCAN tests, work functions were 0.2 eV too low on average and up to 0.7 (37 faces of 16 crystals), and five elements' mean surface energies within 21% of measurement; compounds' are untested."}, "notes": ["The surface stress is rough: in our test on one face of a metal, it went from 0.8 to 1.9 N/m with the mesh and the thickness.", "The cut breaks 19.0 Zr–As (2.73 Å) bonds per nm², for the two new faces together.", "The slab is bare and stoichiometric. A learned potential (PET-OMat) chose its cut and starting positions, from which r²SCAN relaxed it. A reconstruction may have been missed, and no other thickness was tried.", "The remaining notes are on the crystal's structure and ground state.", "A real form can lie above another if it is made at high pressure or temperature. DFT can also misrank two forms, as r²SCAN puts rutile above anatase, and hcp Co above bcc."], "structure": {"cell": {"a": 5.459}, "sites": [["Zr", "4a", 0, 0, 0], ["As", "4b", 0.5, 0.5, 0.5]], "relaxed_in": "r²SCAN", "starting_structure": "a calculated one from the Materials Project", "slab": {"atoms": 16, "thickness_A": 15.4, "surface_cell": {"a": 3.86, "b": 5.46, "gamma": 90.0}}}, "values": {"surface_energy_J_per_m2": 1.33, "work_function_eV": 3.93, "tensile_surface_stress_averaged_over_directions_N_per_m": 1.8, "outer_atoms_move_out_from_slab_middle_A": {"Zr": -0.29, "As": 0.16}}, "ground_state": {"method": "r²SCAN", "program": "dft", "energy_above_hull_meV_per_atom": 65, "magnetic_order": "none"}, "notes_on_the_results": {"notes": ["Another cut of this face gives 1.08 J/m².", "The remaining notes are on the crystal's structure and ground state.", "The crystal lies 65 meV per atom above another structure of this formula, a measured one (COD 9008970) in space group P6_3/mmc."]}, "run_times": {"this_property": ["The learned potential PET-OMat, first guess at the structure, which DFT may not use (2 atoms): 7 s on 4 vCPUs (AMD EPYC).", "The learned potential PET-OMat, screening and relaxations of candidate slabs, 3 runs (at most 112 atoms): from 21 s (1 face) to 32 s (7 faces) on 16 vCPUs, summing to 81 s.", "r²SCAN relaxation in a fixed cell (12 atoms, 100 k-points, cell with vacuum, 5 steps): 48 s on 4 vCPUs (Intel Xeon Platinum 8259CL).", "r²SCAN single point, 2 runs: 15 s (2 atoms, 4,704 k-points) and 17 s (12 atoms, 196 k-points, cell with vacuum) on 4 vCPUs (AMD EPYC).", "r²SCAN relaxation in a fixed cell, 3 runs (cell with vacuum): from 20 s (16 atoms, 70 k-points, 4 steps) to 32 s (32 atoms, 35 k-points, 6 steps) on 16 vCPUs (AMD EPYC), summing to 84 s.", "r²SCAN single point, 3 runs (cell with vacuum): from 16 s (16 atoms, 140 k-points) to 37 s (32 atoms, 70 k-points) on 16 vCPUs (AMD EPYC), summing to 78 s.", "r²SCAN single point, 3 runs: from 44 s (2 atoms, 4,760 k-points) to 57 s (4 atoms, 2,380 k-points) on 4 vCPUs (AMD EPYC), summing to 2.6 min.", "Together these used 81 vCPU-minutes.", "These runs were for 4 cuts of its faces together."]}}